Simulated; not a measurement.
{"formula": "CdTe", "space_group": "F-43m", "property": "a dopant's or impurity's charge states, levels and formation energy", "of": {"defect": "interstitial Li"}, "series": ["Guests between the atoms in CdTe (F-43m)", "Li between the atoms in different crystals"], "results": {"r²SCAN+rVV10": {"method": {"name": "r²SCAN+rVV10 supercell at one k-point, searched from several starting structures in PBEsol, corrected for its size, and set against HSE06's band edges, with the energies of the states that are stable or nearly so from a larger supercell of 128 atoms at four k-points", "program": "VASP 6.6.1 for the supercells and the alignment of the band edges, and our DFT code for the host's permittivities, gap in HSE06 and competing phases, with our own scripts for the search, the relaxations and the size correction", "known_error": "As it's run here, against 10 measured levels of interstitials (all in Si or Ge), this method was 0.08 eV off on average, or 7% of the gap (18% at worst), where guessing mid-gap is 27% off. Any that it didn't find in the gap (2) count as at its edge. That passed our mark. The tests of the method as it's run here weren't blind: the calculation, and our rules for which values count, were refined after results on those cases had been seen, though nothing was fitted to them. Formation energies were checked only for 8 interstitial 3d metals in Si, and were 0.43 eV (16%) from measured ones on average, and mostly too low.", "formation_energies": "They are VASP's, all lowered by 0.03 eV, which is our DFT code's difference from it on single points at a charge of +1, each with its own elements. That is because VASP's PAW files here are lighter."}, "values": {"host_band_gap_in_HSE06_eV": 1.57, "stable_charges": [1, 0], "transition_levels": [{"charges": "+1/0", "rests_on": "a hydrogen-like model with r²SCAN's band mass", "above_valence_band_eV": 1.56, "below_conduction_band_eV": 0.01, "kind": "shallow donor"}], "formation_energy_with_fermi_level_at_valence_band_top_eV": {"+1": -0.75, "0": 0.81}, "formation_energy_with_fermi_level_in_mid_gap_eV": 0.04, "growth_for_these_energies": {"favours_the_defect": "most", "chemical_potentials_from_elements_at_0_K_eV": {"Li": -1.25}, "in_equilibrium_with": ["elemental Cd", "solid Li₂Te from the Materials Project"]}}, "bader_charges": {"method": "Bader's partition of r²SCAN+rVV10's density in our DFT code, on VASP's structures and spins, in units of e. They are usually much smaller than formal charges.", "by_the_cell's_charge": {"+1": {"guest": 0.89, "nearest_neighbours": [{"element": "Cd", "count": 6, "mean_charge": 0.6, "in_the_perfect_crystal": 0.61}, {"element": "Te", "count": 4, "mean_charge": -0.74, "in_the_perfect_crystal": -0.61}]}}}, "second_code": {"method": "Our DFT code repeated the stable states in r²SCAN+rVV10 as single points on VASP's structures and spins, with its own PAW files and its own energies of the elements. It then searched each for a lower electronic state, with the spin free and the atoms held. The structures, the band edges, any change in a larger supercell and any hydrogen-like estimate are taken from the first calculation, so those aren't checked.", "formation_energy_from_the_elements_in_mid_gap": {"VASP_eV": -1.18, "dft_eV": -1.21, "difference_as_percent": -2.3}, "search_by_charge": {"+1": "It found no state more than 0.05 eV lower."}}}, "HSE06": {"method": {"name": "HSE06 supercell at one k-point, with the atoms relaxed from where r²SCAN+rVV10 left them after a search in PBEsol, and corrected for its size, with r²SCAN+rVV10's changes of energy in a larger supercell of 128 atoms at four k-points", "program": "Our DFT code, after the semilocal runs in VASP 6.6.1, with our own scripts for the search, the relaxations and the size correction", "known_error": "As it's run here, against 9 measured levels of interstitials (all in Si or Ge), this method was 0.13 eV off on average, or 12% of the gap (28% at worst), where guessing mid-gap is 26% off. Any that it didn't find in the gap (2) count as at its edge. That missed our pass mark, since it lacked over a fifth of the levels. It gave no value for 1 more. The tests of the method as it's run here weren't blind: the calculation, and our rules for which values count, were refined after results on those cases had been seen, though nothing was fitted to them."}, "values": {"host_band_gap_eV": 1.57, "stable_charges": [1, 0], "transition_levels": [{"charges": "+1/0", "rests_on": "a hydrogen-like model with r²SCAN's band mass", "above_valence_band_eV": 1.56, "below_conduction_band_eV": 0.01, "kind": "shallow donor"}]}}, "DD-RSH-CAM": {"method": {"name": "DD-RSH-CAM supercell at one k-point, with the atoms relaxed from where r²SCAN+rVV10 left them after a search in PBEsol, and corrected for its size, with r²SCAN+rVV10's changes of energy in a larger supercell of 128 atoms at four k-points", "program": "Our DFT code, after the semilocal runs in VASP 6.6.1, with our own scripts for the search, the relaxations and the size correction", "known_error": "As it's run here, against 9 measured levels of interstitials (all in Si or Ge), this method was 0.23 eV off on average, or 20% of the gap (54% at worst), and mostly too high, where guessing mid-gap is 26% off. Any that it didn't find in the gap (2) count as at its edge. That missed our pass mark, since it lacked over a fifth of the levels. It gave no value for 1 more. The tests of the method as it's run here weren't blind: the calculation, and our rules for which values count, were refined after results on those cases had been seen, though nothing was fitted to them."}, "values": {"host_band_gap_eV": 1.96, "stable_charges": [1, 0], "transition_levels": [{"charges": "+1/0", "rests_on": "a hydrogen-like model with r²SCAN's band mass", "above_valence_band_eV": 1.95, "below_conduction_band_eV": 0.01, "kind": "shallow donor"}]}}}, "agreement": "The functionals r²SCAN+rVV10, HSE06 and DD-RSH-CAM agree that this defect can turn positive (a donor level), and that it is stable at a charge of +1 and 0. A level counts here however deep it is, and needn't dope the crystal. The one level that can be compared is (+1/0): r²SCAN+rVV10, HSE06 and DD-RSH-CAM make it shallow by the same hydrogen-like model, and differ by under 1% of the gap. These results aren't independent: the hybrids start from r²SCAN+rVV10's structures and spins, or from each other's, and try no other charge, and r²SCAN+rVV10 takes HSE06's band edges.", "formation_energy_from_the_elements_in_mid_gap": {"about": "The guest comes from its element at 0 K, and any atom that it replaces returns to its own, so no compound limits their chemical potentials. The Fermi level is in the middle of HSE06's gap, and each method has its own lowest charge there. The elements have r²SCAN's structures and magnetic orders in each method, but for weak moments and moves worth under 0.05 eV, and any change that r²SCAN found in a larger supercell is added in each. Unless it's noted otherwise, the r²SCAN and rev-vdW-DF2 values are VASP's, shifted by our DFT code's difference from it on single points in r²SCAN. The HSE06 value comes from the same code and supercells as its levels, with no dispersion forces. The rev-vdW-DF2 value comes from single points in VASP on r²SCAN's structures and spins, at each charge within 0.5 eV of the lowest in r²SCAN. HSE06's and rev-vdW-DF2's formation energies haven't been checked against measurements.", "r²SCAN+rVV10": {"program": "VASP, shifted towards our DFT code", "charge": 1, "energy_eV": -1.21}, "HSE06": {"program": "our DFT code", "charge": 1, "energy_eV": -1.12, "by_charge_with_fermi_level_at_valence_band_top_eV": {"+1": -1.91}}, "rev-vdW-DF2": {"program": "VASP, shifted towards our DFT code", "charge": 1, "energy_eV": -1.11}, "agreement": {"on_the_sign": "they agree", "spread_eV": 0.1, "spread_as_percent_of_the_mean_size": 9}}, "explaining_quantities": {"about": "These are for the first supercell, and the charges that came out stable, except those whose energy is only an estimate. Each functional relaxes from the last one's structure, and stops once it's predicted to gain under 8 meV more (16 in r²SCAN, after its first step), so distances may be a few hundredths of an Å off its own minimum, or still the last one's. One k-point can split bonds that should be equal, by as much as 6% for a soft centre in a narrow gap, and so a splitting of that size doesn't show a real distortion. A guest's move off its site may be false too. Orbitals are Kohn–Sham ones at the supercell's one k-point, which misses the band edges, and count from that functional's own valence-band top with no correction for the cell's charge, so they aren't transition levels. The nearest atoms needn't all be bonded.", "host_band_edges_on_r²SCAN+rVV10's_structure_with_the_mean_potentials_aligned": {"r²SCAN+rVV10": {"valence_band_top_eV": 0.0, "conduction_band_bottom_eV": 1.17}, "HSE06": {"valence_band_top_eV": -0.25, "conduction_band_bottom_eV": 1.32}}, "host_static_permittivity_in_r²SCAN_principal_values": [10.4, 10.4, 10.4], "r²SCAN+rVV10": {"moments_and_shares": "within VASP's atomic spheres", "by_charge": {"+1": {"no_atom_moved_in_this_functional": true, "nearest_atoms_Å": {"Te": [2.8, 2.81, 2.86, 2.86], "Cd": [3.28, 3.31, 3.32, 3.33, 3.34, 3.36]}, "largest_move_of_a_host_atom_Å": 0.1, "the_cell's_moment_μB": 0, "highest_filled_orbital": {"eV": -0.1, "percent_on_the_guest": 0}, "lowest_empty_orbital": {"eV": 2.05, "percent_on_the_guest": 0}}}}, "HSE06": {"moments_and_shares": "Hirshfeld's and Voronoi's, in our DFT code", "by_charge": {"+1": {"nearest_atoms_Å": {"Te": [2.78, 2.79, 2.84, 2.84], "Cd": [3.29, 3.33, 3.33, 3.34, 3.34, 3.37]}, "largest_move_of_a_host_atom_Å": 0.09, "the_cell's_moment_μB": 0, "highest_filled_orbital": {"eV": -0.14, "percent_on_the_guest": 0}, "lowest_empty_orbital": {"eV": 2.5, "percent_on_the_guest": 1}}}}, "DD-RSH-CAM": {"moments_and_shares": "Hirshfeld's and Voronoi's, in our DFT code", "by_charge": {"+1": {"nearest_atoms_Å": {"Te": [2.78, 2.78, 2.83, 2.84], "Cd": [3.3, 3.33, 3.33, 3.34, 3.35, 3.37]}, "largest_move_of_a_host_atom_Å": 0.08, "the_cell's_moment_μB": 0, "highest_filled_orbital": {"eV": -0.14, "percent_on_the_guest": 0}, "lowest_empty_orbital": {"eV": 2.89, "percent_on_the_guest": 2}}}}}, "structure": {"host": {"relaxed_in": "r²SCAN+rVV10", "relaxed_by": "our DFT code", "cell": {"a": 6.517}, "sites": [["Cd", "4a", 0, 0, 0], ["Te", "4c", 0.25, 0.25, 0.25]], "starting_structure": "a measured one from the Crystallography Open Database"}, "defect_in_r²SCAN+rVV10": {"supercell_vectors_Å": [[9.775, 0.0, -9.775], [0.0, 9.775, -9.775], [9.775, 9.775, 0.0]], "the_16_nearest_atoms_from_the_guest_by_charge_Å": {"+1": [["Te", -1.64, 1.58, 1.63], ["Te", 1.64, 1.58, -1.64], ["Te", 1.64, -1.68, 1.63], ["Te", -1.62, -1.69, -1.64], ["Cd", -0.01, 3.28, -0.01], ["Cd", -3.31, -0.05, -0.01], ["Cd", 0.0, -0.04, 3.32], ["Cd", 0.02, -0.04, -3.33], ["Cd", 3.34, -0.03, 0.0], ["Cd", 0.02, -3.36, -0.01], ["Te", 1.64, 4.83, 1.64], ["Te", -1.63, 4.85, -1.65], ["Te", 1.64, 1.59, 4.88], ["Te", -4.88, 1.59, -1.65], ["Te", -1.62, 1.59, -4.9], ["Te", 4.91, 1.59, 1.64]]}}}, "notes": {"on all the methods": ["Charges from +1 to −1 were calculated, in a supercell of 54 atoms whose images lie 13.8 Å apart. There, at one mean-value k-point, away from Γ, VASP relaxed 33 defect structures with PBEsol, and then, with r²SCAN+rVV10, the best at each charge that the defect held. A relaxation stops, often at its first step in the second functional, once it is predicted to gain under 4 meV more in the first or 8 meV in the second (16 after its first step), and that gain is counted. One that runs out of steps may have up to 50 meV left. The size correction (after Kumagai and Oba) uses a static permittivity of 10.4. Of the structures in PBEsol, 24 began from random places, at a charge of +1. An earlier best structure at each such charge was also relaxed further in PBEsol, towards a tolerance of 0.2 meV. Where PBEsol left other forms near the best there, the lowest few were relaxed in r²SCAN+rVV10 too. That stage found no clearly lower state that is counted. Since the first supercell's size can decide between close structures, one more of them, at a charge of +1, was relaxed in r²SCAN+rVV10 in a larger one too. No clearly lower state came of that.", "Only its likeliest places and some random ones were calculated, so a lower one may have been missed.", "A guest that takes a host atom's site, and leaves that atom between the others, can count as this defect too, but the search often misses such forms. The values aren't compared with those of the two as separate defects, which may cost less.", "Only the nearest neighbours are listed, so longer bonds may be left out.", "Every value leaves out spin–orbit coupling, which in r²SCAN+rVV10 narrows the host's gap by 0.26 eV (22%).", "The host was relaxed with its symmetry kept. On a coarser k-mesh that both codes took, VASP's gap with the supercell's PAW files differs from our DFT code's in HSE06 by −0.092 eV (−5.8%), and in DD-RSH-CAM by −0.060 eV (−3.1%). The conduction-band bottom is set by our DFT code's gap, so depths below it from VASP's cells would change by as much against VASP's own.", "DD-RSH-CAM's share of exact exchange comes from the electronic permittivity in r²SCAN, and wasn't made self-consistent. Fitted to the screening in the random-phase approximation on r²SCAN's bands, its inverse range is 1.14 Å⁻¹.", "The search can still miss a lower structure. In 91 settled defects of a random sample, twelve further random starting structures at each charge that they held lowered the least energy at some Fermi level by over 0.1 eV in 11, in r²SCAN's first supercell. The median of those falls was 0.4 eV (17% of the gap), and the largest 1.9 eV. Counting unstable charges too, 27 of 424 states fell by over 0.1 eV. This record's search had one more round than was tested there, and how often that still misses a structure wasn't measured.", "To scale any error here, 0.1 eV is 6.3% of this crystal's gap in HSE06. The tests and other runs of ours that the methods' notes cite mostly used earlier builds of the programs."], "on r²SCAN+rVV10": ["Aligned by the mean electrostatic potential, HSE06's valence-band top lies 0.25 eV below r²SCAN+rVV10's, and its conduction-band bottom 0.15 eV above r²SCAN+rVV10's, whose gap is 1.17 eV with the supercell's settings. Unless it is said below, a deep level stays put while those edges move, so its depth changes by that edge's shift.", "With r²SCAN+rVV10, VASP also relaxed the states that are stable or nearly so in a larger supercell, of 128 atoms whose images lie 18.4 Å apart, and corrected them likewise. That changed their energies by −0.01 eV at +1. In that cell they and the perfect crystal were last relaxed with four k-points in place of one, which by itself changed their energies by up to 0.01 eV. The results include those changes, while the structures are the first cell's. Any other charge takes the change of the nearest one that was repeated. Counting from the valence-band top, the first cell alone gave (+1/0) shallow, about 0.013 eV from the conduction-band bottom by a hydrogen-like model.", "The level (+1/0) is shallow: no deeper state of its electron was found by a search that began in PBEsol, and a hydrogen-like model with a calculated band mass of 0.11 free-electron masses binds it by roughly 0.013 eV.", "At a charge of +1, it has 4 Te at 2.80 to 2.86 Å and 6 Cd at 3.28 to 3.36 Å.", "From its element at 0 K, whatever else that would form, it costs 1.25 eV less.", "With the Fermi level less than 0.75 eV above the valence-band top its energy is below zero, so it would form until it had pushed the Fermi level back.", "The chemical potentials rest on energies at 0 K in r²SCAN+rVV10, by our DFT code, of the elements, the host and any competing phases, each relaxed within its symmetry and searched for lower magnetic states in small cells. Those phases were picked from lists of known and predicted crystals by earlier calculations and learned potentials' estimates, so one may have been missed. Unmeasured cells that seem to be only the host with a little of the guest weren't counted."], "on HSE06": ["Our DFT code then relaxed the perfect cell and two of the defect's structures in HSE06, on the same lattice but without dispersion forces. The perfect cell's atoms hardly moved. The valence-band top is the perfect cell's highest level, moved by HSE06's step from its k-point to the true top, and the gap of 1.6 eV is HSE06's by our DFT code.", "At each structure's end our DFT code searched for a lower electronic state, with the net spin free. The atoms were held in that search, so it can miss a state that is lower only once they have moved. For the states that count it found none more than 0.03 eV lower.", "With r²SCAN+rVV10, VASP also relaxed the states that are stable or nearly so in a larger supercell, of 128 atoms whose images lie 18.4 Å apart, and corrected them likewise. That changed their energies by −0.01 eV at +1. In that cell they and the perfect crystal were last relaxed with four k-points in place of one, which by itself changed their energies by up to 0.01 eV. HSE06 wasn't run in that cell, and its energies at those charges are given the same changes. Any other charge takes the change of the nearest one that was repeated.", "As the Fermi level rises through the gap, the defect's charge goes from +1 to 0. (+1/0) is shallow: no deeper state of its electron was found, and a hydrogen-like model with a calculated band mass of 0.11 free-electron masses binds it by roughly 0.013 eV. No negative state was found to be stable in the gap.", "Counting from the valence-band top, the study from r²SCAN+rVV10's energies, in the same gap, has (+1/0) shallow, about 0.013 eV from the conduction-band bottom by a hydrogen-like model.", "At a charge of +1, it has 4 Te at 2.78 to 2.84 Å and 6 Cd at 3.29 to 3.37 Å.", "In HSE06 some of the charge is in a band at a charge of 0, so that state is left out.", "The defect's own relaxation in HSE06 gained 0.01 eV at +1.", "These further numbers aren't settled. A state at a charge of 0 isn't counted, since some of the charge is in a band. If it is counted, then by HSE06's own states, at +1 and 0, (+1/0) lies 0.74 eV inside the conduction band. The energy of so spread an electron depends on the cell. At its one k-point, the perfect crystal's lowest empty level lies 0.98 eV above the conduction-band bottom, and the electron gains up to 0.07 eV by exchange with itself.", "A shallow level's depth isn't the hybrid's own, since the model takes the mass and permittivity that the study in r²SCAN used."], "on DD-RSH-CAM": ["Our DFT code then relaxed the perfect cell and two of the defect's structures in DD-RSH-CAM, on the same lattice but without dispersion forces. The perfect cell's atoms hardly moved. The valence-band top is the perfect cell's highest level, moved by DD-RSH-CAM's step from its k-point to the true top, and the gap of 2.0 eV is DD-RSH-CAM's by our DFT code. DD-RSH-CAM's share of exact exchange falls from 100% at short range to 13% at long range, which is the inverse of the crystal's electronic permittivity, and is half way between at 0.4 Å.", "At each structure's end our DFT code searched for a lower electronic state, with the net spin free. The atoms were held in that search, so it can miss a state that is lower only once they have moved. For the states that count it found none more than 0.03 eV lower.", "With r²SCAN+rVV10, VASP also relaxed the states that are stable or nearly so in a larger supercell, of 128 atoms whose images lie 18.4 Å apart, and corrected them likewise. That changed their energies by −0.01 eV at +1. In that cell they and the perfect crystal were last relaxed with four k-points in place of one, which by itself changed their energies by up to 0.01 eV. DD-RSH-CAM wasn't run in that cell, and its energies at those charges are given the same changes. Any other charge takes the change of the nearest one that was repeated.", "As the Fermi level rises through the gap, the defect's charge goes from +1 to 0. (+1/0) is shallow: no deeper state of its electron was found, and a hydrogen-like model with a calculated band mass of 0.11 free-electron masses binds it by roughly 0.013 eV. No negative state was found to be stable in the gap.", "Counting from the valence-band top, the study from r²SCAN+rVV10's energies, in HSE06's gap of 1.6 eV, has (+1/0) shallow, about 0.013 eV from the conduction-band bottom by a hydrogen-like model.", "At a charge of +1, it has 4 Te at 2.78 to 2.84 Å and 6 Cd at 3.30 to 3.37 Å.", "In DD-RSH-CAM some of the charge is in a band at a charge of 0, so that state is left out.", "The defect's own relaxation in DD-RSH-CAM gained 0.01 eV at +1.", "These further numbers aren't settled. A state at a charge of 0 isn't counted, since some of the charge is in a band. If it is counted, then by DD-RSH-CAM's own states, at +1 and 0, (+1/0) lies 0.61 eV inside the conduction band. The energy of so spread an electron depends on the cell. At its one k-point, the perfect crystal's lowest empty level lies 0.98 eV above the conduction-band bottom, and the electron gains up to 0.20 eV by exchange with itself.", "A shallow level's depth isn't the hybrid's own, since the model takes the mass and permittivity that the study in r²SCAN used."]}, "run_times": ["HSE06 single point, with a search for lower states, in our DFT code (54 atoms): 471 s on 8 vCPUs (AMD EPYC).", "HSE06 relaxation, with a search for lower states, in our DFT code, 3 runs (54 to 55 atoms): 313 to 1,579 s each on 8 vCPUs (Intel Xeon).", "HSE06 band edges of the host in our DFT code (2 atoms): 4 s on 16 vCPUs (AMD EPYC).", "DD-RSH-CAM single point, with a search for lower states, in our DFT code (54 atoms): 766 s on 8 vCPUs (Intel Xeon).", "DD-RSH-CAM relaxation, with a search for lower states, in our DFT code, 3 runs (54 to 55 atoms): 616 to 2,026 s each on 8 vCPUs (Intel Xeon).", "DD-RSH-CAM band edges of the host in our DFT code (2 atoms): 7 s on 16 vCPUs (AMD EPYC).", "HSE06 single point of a reference in our DFT code (1 atoms): 7 s on 8 vCPUs (AMD EPYC).", "r²SCAN+rVV10 single point, with a search for lower states, in our DFT code, 2 runs (54 to 55 atoms): 58 to 67 s each on 8 vCPUs (AMD EPYC).", "r²SCAN+rVV10 single point of a reference in our DFT code (1 atoms): 3 s on 8 vCPUs (AMD EPYC)."]}